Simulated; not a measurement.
{"property": "core-level binding energies and their shifts (XPS)", "surface": "hydroxylated α-Al₂O₃(0001), with 15.3 bridging OH per nm²", "species": "HCOOH (formic acid), adsorbed whole. No atom of it is within bonding distance of the surface. It donates 1 hydrogen bond and accepts 2 hydrogen bonds.", "structure_from": "r²SCAN+rVV10 in our DFT code relaxed it, after a search with a learned potential. It's the lowest structure found in which the adsorbate stays whole, and its reactions, which may lead lower, weren't searched for. In that functional it lies at -1.03 eV from the clean slab and the free adsorbate.", "series": ["Core levels after adsorption of the carboxylic acids, RCOOH, on hydroxylated α-Al₂O₃(0001), with 15.3 bridging OH per nm², changing the group R", "Core levels after adsorption of HCOOH on hydroxylated crystalline oxides, changing the oxide", "Core levels after adsorption of HCOOH on the metals, nitrides and oxides that meet in selective deposition, changing the surface", "Core levels after adsorption of HCOOH on α-Al₂O₃(0001), changing how the surface is ended"], "slab": "The slab was cut from the bulk crystal, with 4 Al–O₃–Al layers, of which the lowest is held. Each outer Al was replaced by three H. Its back is bare and relaxed. Here its cell has 49 Al, 86 O, 23 H and C in all, on 1.37 nm², which makes 0.73 of the added species per nm².", "definition": "A binding energy is the energy that takes one electron out of that atom's core shell, with the other electrons relaxed and the nuclei held, as in the main line of an X-ray photoelectron spectrum (XPS). It counts from the clean face's vacuum level, with the substrate's own lines held where they are on the clean face, as spectra are aligned in practice. A measured spectrum counts from the sample's Fermi level, and so lies several eV lower, so it's the distances between the lines here, the substrate's included, that compare with one. A shift is this line less the other, so that a positive one is a higher binding energy. Its initial-state part is the change in the depth of the shell's Kohn–Sham level without a hole, and its final-state part is the rest, which is negative where the hole is better screened. Satellites, multiplets and vibrations are left out.", "method": "Plane-wave PAW DFT in VASP 6.6.1, in r²SCAN, HSE06 and PBEsol, all on that one structure, with a cutoff of 450 eV, real-space projectors, Gaussian smearing of 0.05 eV, the Γ point, and the Coulomb kernel cut off across the vacuum. The PAW files are Al_GW, O, H and C. Each energy is the difference of two self-consistent total energies, with and without the hole (ΔSCF). The hole is spherical and has no spin, and the rest of the core is frozen. The runs have no spin. The electron leaves the slab. Our own classical correction turns the thin slab, with a hole in every cell, into a thick solid with one hole. It treats the hole as a charge in a layered dielectric (after Komsa and Pasquarello, Phys. Rev. Lett. 110, 095505, 2013), whose permittivity is the slab's own answer to a field in r²SCAN. With a hole the bands' fillings are held, with few or no empty bands, so VASP's warnings of too few bands and of their order are expected. The energy is minimised until a step gains under 3 meV, or for at most 16 steps (twice, if those still gain over 30), in PBEsol from the ground state's orbitals, and then in each other functional from the last one's. That aims at the state which grows out of the ground state, though where the hole pulls an empty level down, electrons can drift into it. Charges are Bader's, from critic2, and count the hole's own. They're only a rough guide to a shift, since a hole makes its atom's basin swell, and the border between two atoms of one element moves easily. So a species' gain of Bader electrons overstates what the hole draws from the slab, most of all where its atom is bonded to the surface. A bond here is a distance within about 0.4 Å of the sum of two covalent radii.", "scale": "The calculation gives only differences, so each functional is made to match one measured line of each element, which no shift depends on: O 1s at 539.9 eV in H2O gas (as given by Ozaki et al., 2016); C 1s at 290.84 eV in CH4 gas (as given by Wang and Chong, 2025); Al 2p3/2 at 72.7 eV from the Fermi level in aluminium (as given by Preobrajenski et al., 2021), with HSE06 made to match r²SCAN on AlCl3 gas instead. ", "known_errors": "Our lab check was on OH, water and small molecules on oxides, half of them on TiO₂. r²SCAN missed 14 measured shifts between two lines of one element in one sample by 0.30 eV on average, or 11% of their mean size (HSE06 by 0.31 eV and PBEsol by 0.29 eV), and by 1.1 at most, and had the right sign in 14 of the 14 of 0.2 eV or more. It missed 4 distances between lines of unlike elements by 0.34 eV on average, or 0.16% (HSE06 by 0.26 eV and PBEsol by 0.53 eV), and by 0.5 at most. That met our own marks. The scale of Al is set in a metallic crystal, and carries over to other materials less well. On such scales r²SCAN's binding energies of gases were off from measurements by -0.1 to +0.1 eV for Sn, -1.2 to -0.3 eV for Ti, -1.1 to -0.3 eV for Cr, +0.3 to +0.4 eV for Fe and +0.2 to +0.9 eV for Co (at most 0.3%), and no other element was tested. A distance between such a line and another element's has that error too, and shifts between like compounds should be surer. On the molecules by which we chose the PAW files, r²SCAN's shifts differed on average from those of all-electron PySCF, whose whole core relaxes, by 0.03 eV for O (2%; 8 molecules; 0.05 eV in the final-state part alone), 0.05 eV for C (1%; 10 molecules; 0.03 eV in the final-state part alone) and 0.15 eV for Al (6%; 6 molecules; 0.09 eV in the final-state part alone). In tests on a few insulators and semiconductors, a line moved by 0.03 eV on average and 0.16 at most with the holes twice as far apart, at the same coverage (21 holes, in PBEsol); by 0.03 eV on average and 0.10 at most with a thicker slab (9 holes, in PBEsol); by 0.01 eV on average and 0.08 at most with a finer k-mesh (15 holes, in PBEsol); by 0.03 eV on average and 0.13 at most with a cutoff of 600 eV and exact projectors (9 holes, in r²SCAN). Between our thin slabs of one compound, the distance of the substrate's own lines from each other varies by up to about 0.4 eV (0.7 in SrTiO₃). No shift of a surface species from a free molecule was checked against measurements, and such a one also has the error of the face's vacuum level. The lines are for this coverage, and include the field of the species in the other cells. In three PBEsol tests outside metals, a quarter of the coverage moved a line by 0.14 to 0.37 eV, or 14 to 27% of the species' change to the vacuum level. A line also depends on its structure: bonds 0.02 Å shorter moved one molecule's Hf 4f by 0.22 eV.", "substrate": {"about": "Its own lines are of a hole on one atom near the clean slab's middle, which is only 4 Å under its outermost atoms, moved by their initial-state shifts to the mean of that element's atoms there.", "binding_energy_eV": {"Al 2p3/2": {"r²SCAN": 77.52, "HSE06": 77.42, "PBEsol": 77.28}, "O 1s": {"r²SCAN": 534.24, "HSE06": 534.16, "PBEsol": 534.34}}, "standard_deviation_of_those_atoms'_levels_in_r²SCAN_eV": {"Al": 0.13, "O": 0.04}, "electronic_permittivity_in_the_slab's_middle_in_r²SCAN": 3.1, "change_of_the_vacuum_level_from_the_clean_face's_in_r²SCAN_eV": 0.22}, "lines": [{"line": "O 1s", "atom": "O1", "which_is": "O in HCOOH (which has no bond to the surface), bonded to H and C", "atoms_like_it_with_itself": 1, "bond_lengths_ang": {"H": [1.06], "C": [1.3]}, "hydrogen_bonds": ["donated to O, 1.43 Å from the H"], "height_over_the_clean_face's_outermost_heavy_atom_ang": 2.4, "binding_energy_eV": {"r²SCAN": 537.79, "HSE06": 537.76, "PBEsol": 537.78}, "shifts": [{"from": "the substrate's own line", "eV": {"r²SCAN": 3.55, "HSE06": 3.6, "PBEsol": 3.44}, "initial-state_part_in_r²SCAN_eV": 2.63, "final-state_part_in_r²SCAN_eV": 0.92}, {"from": "free HCOOH's O bonded to H and C", "eV": {"r²SCAN": -2.96, "HSE06": -2.99, "PBEsol": -2.99}, "initial-state_part_in_r²SCAN_eV": -1.41, "final-state_part_in_r²SCAN_eV": -1.55}], "in_r²SCAN": {"bader_charge_without_and_with_the_hole_e": [-1.27, -0.72], "species'_gain_of_bader_electrons_with_the_hole": 0.13, "correction_for_the_hole's_images_already_included_eV": 2.53}}, {"line": "C 1s", "atom": "C2", "which_is": "C in HCOOH (which has no bond to the surface), bonded to H and 2 O", "atoms_like_it_with_itself": 1, "bond_lengths_ang": {"H": [1.1], "O": [1.22, 1.3]}, "height_over_the_clean_face's_outermost_heavy_atom_ang": 3.1, "rerun": "So r²SCAN and HSE06 were run again from r²SCAN's own ground state, which stops sooner, with less of that transfer, and those are the values here. Where a transfer is real, the first value may be the better one. PBEsol's correction for the images takes the new dipole too. At first r²SCAN gave 293.12 eV.", "doubt": "Its energy was slow to settle, probably as electrons drifted into a level that the hole pulls down. So every functional's value may include some or all of that transfer, and a measured line may be split, or lie higher. ", "binding_energy_eV": {"r²SCAN": 293.68, "HSE06": 293.84, "PBEsol": 293.44}, "shifts": [{"from": "free HCOOH's C bonded to H and 2 O", "eV": {"r²SCAN": -2.05, "HSE06": -2.08, "PBEsol": -2.15}, "initial-state_part_in_r²SCAN_eV": -0.65, "final-state_part_in_r²SCAN_eV": -1.4}], "in_r²SCAN": {"bader_charge_without_and_with_the_hole_e": [1.66, 0.51], "species'_gain_of_bader_electrons_with_the_hole": 0.23, "correction_for_the_hole's_images_already_included_eV": 2.51}}, {"line": "O 1s", "atom": "O3", "which_is": "O in HCOOH (which has no bond to the surface), bonded to C", "atoms_like_it_with_itself": 1, "bond_lengths_ang": {"C": [1.22]}, "hydrogen_bonds": ["accepted from O, 2.00 Å from the H", "accepted from O, 1.98 Å from the H"], "height_over_the_clean_face's_outermost_heavy_atom_ang": 2.6, "binding_energy_eV": {"r²SCAN": 536.93, "HSE06": 536.89, "PBEsol": 536.98}, "shifts": [{"from": "the substrate's own line", "eV": {"r²SCAN": 2.69, "HSE06": 2.73, "PBEsol": 2.64}, "initial-state_part_in_r²SCAN_eV": 1.77, "final-state_part_in_r²SCAN_eV": 0.92}, {"from": "free HCOOH's O bonded to C", "eV": {"r²SCAN": -1.95, "HSE06": -1.98, "PBEsol": -1.98}, "initial-state_part_in_r²SCAN_eV": -0.66, "final-state_part_in_r²SCAN_eV": -1.29}], "in_r²SCAN": {"bader_charge_without_and_with_the_hole_e": [-1.23, -0.68], "species'_gain_of_bader_electrons_with_the_hole": 0.1, "correction_for_the_hole's_images_already_included_eV": 2.56}}], "agreement_of_the_functionals": {"shifts_whose_sign_they_agree_on": 5, "shifts_whose_sign_they_disagree_on": 0, "their_mean_span": "0.08 eV, or 3% of the shifts' mean size"}, "clean_face's_top_atoms'_binding_energies_in_r²SCAN_eV": ["O bonded to H and 2 Al, 0.0 Å deep: 535.89", "O bonded to 4 Al, 2.2 Å deep: 534.48"], "structure": {"about": "In Å, with z along the outward normal. The atoms with lines are numbered, and the rest of the species and the slab's nearest atoms follow.", "cell_ang": [[12.576, 0.0, 0.0], [-6.288, 10.891, 0.0], [0.0, 0.0, 21.0]], "atoms": ["O1 0.00 0.00 0.00", "C2 -0.96 0.61 0.64", "O3 -1.78 1.36 0.15", "H -0.01 0.28 -1.03", "H -0.96 0.37 1.72", "O 0.12 0.62 -2.41", "H 0.86 1.26 -2.44", "H -2.39 0.56 -1.55", "H -1.46 2.40 -1.53", "H -0.27 -2.30 -1.59", "Al 0.48 -0.93 -3.35", "H 2.19 -1.19 -1.56", "O -0.65 -2.02 -2.42", "O -2.48 0.20 -2.44", "O -1.57 2.63 -2.46", "O 2.01 -1.39 -2.48", "Al -1.33 1.15 -3.65", "O 2.93 1.07 -2.43", "H 3.31 0.79 -1.59", "H -3.68 2.79 -2.40", "O 1.11 3.27 -2.47", "H 1.27 3.51 -1.55"]}, "run_times": ["the ground state of a slab in VASP, in PBEsol and then r²SCAN and then HSE06, with its answer to a field (159 atoms): 1,535 s on 16 vCPUs (AMD EPYC).", "a core hole of a slab in VASP, in PBEsol and then r²SCAN and then HSE06, 3 runs (159 atoms): 927 to 1,538 s each on 16 vCPUs (AMD EPYC).", "a core hole of a slab in VASP, in r²SCAN and then HSE06 (159 atoms): 2,681 s on 16 vCPUs (AMD EPYC)."]}